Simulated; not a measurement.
{"formula": "TmAuSn", "space_group": "F-43m", "property": "Seebeck coefficient against doping and temperature", "of": {"carriers": "holes"}, "method": {"name": "Boltzmann equation at a constant relaxation time, on HSE06's bands without spin–orbit coupling, as our own script fitted them to its levels and r²SCAN's", "program": "Our DFT code and BoltzTraP2 26.3.1", "known_error": "In our tests on five undoped semimetals at 300 K, it had the wrong sign in two, and missed the measured coefficients by 8 to 79 μV/K, while it gave another, Fe₂VAl, a false gap of about 1 eV. In later tests with our DFT code on ScAs and WSi₂, whose bands overlap by over 1 eV, it had the right signs, and missed their small coefficients by up to 7 μV/K. In our tests on 16 doped crystals with gaps under 1 eV in r²SCAN, it missed 66 measured coefficients by 20 μV/K in the median, and nine in ten by under 70. Those tests were with spin–orbit coupling."}, "notes": ["BoltzTraP2 interpolated the bands from 192 k-points that symmetry leaves distinct, and misses further points near the edges by about 2 meV.", "The undoped values hang on the gap, and the coefficient above all on the assumption that electrons and holes have the same relaxation time.", "Each mass is that of one parabolic band with as many holes and the same conductivity or Seebeck coefficient. Those are of the holes alone, and count the undoped crystal's own among them.", "While one sign of carrier conducts, the coefficient depends on how the relaxation time changes with energy, and not on its length. The second set of values has scattering in proportion to the density of states, which in doped crystals missed measurements by more, nearly always falling short, and sometimes had the wrong sign.", "The highest power factor is sought among the dopings of 10¹⁷ to 10²¹ per cm³ that give the coefficient the carriers' own sign, and leave the Fermi level within 0.5 eV of the gap.", "Doping only moves the Fermi level in the static crystal's bands, which is crude at 10²¹ per cm³. Phonon drag and polarons are left out, and whether the crystal can be so doped or so heated isn't calculated.", "The remaining notes are on the crystal's structure and ground state.", "Tm is calculated as trivalent, with its 4f electrons held in the core, so their moment and levels are left out. Its PAW file is pslibrary's, regenerated with an added f projector that was set by agreement with VASP.", "Tm's empty 4f level may really lie below the conduction band, and narrow the gap.", "In an intermetallic compound, boride, carbide or silicide of a transition metal, the gap in r²SCAN can be too wide as well as too narrow.", "With spin–orbit coupling a gap in r²SCAN is usually too narrow, so it needn't be nearer the real one than the gap without.", "The ground state's values with spin–orbit coupling are our DFT code's without it, plus the changes that VASP finds in r²SCAN, since our DFT code can't add it with our PAW files that hold 4f electrons in the core."], "structure": {"cell": {"a": 6.619}, "sites": [["Tm", "4a", 0, 0, 0], ["Au", "4c", 0.25, 0.25, 0.25], ["Sn", "4b", 0.5, 0.5, 0.5]], "relaxed_in": "r²SCAN", "starting_structure": "a measured one from the Crystallography Open Database"}, "values": {"net_doping_per_cm3": [1e+18, 1e+19, 1e+20, 1e+21], "seebeck_coefficient_microvolt_per_K": {"300 K": [218, 286, 116, 27], "600 K": [16, 101, 178, 54], "900 K": [6, 31, 161, 78]}, "seebeck_coefficient_with_scattering_by_density_of_states_microvolt_per_K": {"300 K": [241, 249, 88, 14], "600 K": [53, 117, 143, 28], "900 K": [34, 53, 134, 43]}, "conductivity_over_relaxation_time_1e18_per_ohm_m_s": {"300 K": [0.18, 0.94, 8.9, 77], "600 K": [2.2, 2.4, 8.8, 76], "900 K": [6.6, 6.7, 10, 74]}, "undoped_seebeck_coefficient_microvolt_per_K": {"300 K": 17, "600 K": 5, "900 K": 3}, "undoped_seebeck_coefficient_with_scattering_by_density_of_states_microvolt_per_K": {"300 K": 84, "600 K": 44, "900 K": 32}, "undoped_conductivity_over_relaxation_time_1e18_per_ohm_m_s": {"300 K": 0.15, "600 K": 2.2, "900 K": 6.6}, "undoped_carriers_of_each_sign_per_cm3": {"300 K": 8.4e+17, "600 K": 1.3e+19, "900 K": 4.1e+19}, "fermi_level_below_the_valence_band_top_eV": {"300 K": [-0.07, -0.02, 0.07, 0.36], "600 K": [-0.08, -0.06, 0.04, 0.36], "900 K": [-0.08, -0.07, 0.01, 0.35]}, "conductivity_mass_in_electron_masses": {"300 K": [0.3, 0.3, 0.32, 0.36], "600 K": [0.32, 0.32, 0.33, 0.37], "900 K": [0.33, 0.33, 0.34, 0.38]}, "seebeck_mass_in_electron_masses": {"300 K": [0.96, 0.96, 0.93, 0.91], "600 K": [0.93, 0.93, 0.92, 0.91], "900 K": [0.92, 0.92, 0.92, 0.9]}, "highest_power_factor_over_relaxation_time_1e10_W_per_m_K2_s": {"300 K": 12, "600 K": 31, "900 K": 53}, "doping_at_that_power_factor_per_cm3": {"300 K": 7e+19, "600 K": 2e+20, "900 K": 4e+20}, "seebeck_coefficient_at_that_power_factor_microvolt_per_K": {"300 K": 144, "600 K": 131, "900 K": 121}, "gap_of_these_bands_eV": 0.19}, "ground_state": {"method": "r²SCAN", "program": "our DFT code", "energy_above_hull_meV_per_atom": 0, "magnetic_order_without_4f_moments": "none"}, "notes_on_the_results": {"notes": ["The bands are r²SCAN's, corrected by a fit to HSE06's own levels at 58 k-points. Near the edges the fit misses a point that is left out of it by about 1 meV, on average.", "The bands have a gap of 0.19 eV, against a gap of 0.10 eV in r²SCAN. The 4f electrons of Tm are held in the core. That leaves out their moments, which would scatter the carriers, and their levels, which may lie in the gap and trap them.", "Within 0.3 eV of their top, the valence bands have maxima at Γ (one valley, shared by 3 bands).", "These bands leave out spin–orbit coupling, which our DFT code can't give with the PAW files that we made to hold 4f in the core. It would change the coefficient wherever it splits or moves a band's edge, and may well split the holes', which several bands share. In VASP's r²SCAN, the bands have an overlap of 0.08 eV with it, and a gap of 0.09 eV without.", "The undoped crystal's own electrons and holes change the coefficient by 10 μV/K or more up to 10¹⁸ per cm³ at 300 K, up to 10¹⁹ at 600 K and up to 10²⁰ at 900 K, and the second set's often at heavier doping and lower temperature too. Those values hang on the gap, and on giving electrons and holes the same relaxation time."]}, "run_times": {"this_property": ["Our DFT code, r²SCAN single point with band energies, 5 runs (3 atoms, 6×6×6 k-mesh): from 5 s (bands at 29 k-points) to 9 s (bands at 91 k-points) on 4 vCPUs (AMD EPYC), summing to 34 s.", "Gaussian-process model of a hybrid's correction to the bands, 3 runs: 1 to 2 s each on 4 vCPUs (AMD EPYC), summing to 4 s.", "Our DFT code, HSE06 single point with band energies, 2 runs (3 atoms, 5×5×5 k-mesh, light settings): 94 s (bands at 20 k-points) and 1.7 min (bands at 28 k-points) on 16 vCPUs (AMD EPYC).", "BoltzTraP2, band interpolation and Boltzmann transport (3 atoms, 4 bands, 192 irreducible k-points): 15 s on 4 vCPUs (AMD EPYC).", "BoltzTraP2, band interpolation and search for valleys (3 atoms, 4 bands, 192 irreducible k-points): 18 s on 4 vCPUs (AMD EPYC).", "Together these used 57 vCPU-minutes."]}}